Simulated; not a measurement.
{"material": "amorphous In₃₅Sn₃₃Zn₃₂ oxide", "family": "amorphous oxide semiconductors", "design": {"base": "In", "second": "Zn", "second_percent": 32, "third": "Sn", "third_percent": 33, "fourth": null, "fourth_percent": 0}, "nominal_atomic_percent": {"In": 13.97, "O": 60.08, "Sn": 13.17, "Zn": 12.77}, "method": "One cell of this glass, which learned potentials quenched from the melt and DFT then relaxed. One cell's values scatter about the glass's. Springs kept the hot anions from pairing. So fast a quench leaves more disorder than a real glass has, and the composition may really crystallise or unmix. VASP then calculated the cells in r²SCAN+rVV10 at one k-point, without spin. A cell counts as relaxed if no force is over 0.15 eV/Å. A learned potential proposes how the ions follow a strain or a field, and directions in which it slides are pinned. That can leave one cell's modulus a fifth too high. The moduli are Voigt's averages, an upper bound. Neighbours are counted within 1.32 times the cation's usual distance to its three nearest anions, and their means are over the cations. The mean bond length averages each kind of bond's median. The formation energy is from the elements' crystals and molecules, whose runs had their own cutoff and k-meshes, with no correction. The electrons' responses are plain r²SCAN's. ε∞ is from our DFT code, by perturbation theory on a 3×3×3 mesh, with the cells as VASP had relaxed them. The ions' part of κ is VASP's, with Born charges from a finite field at one k-point. The spectrum is VASP's, of independent electrons on a 3×3×3 mesh, with the empty bands raised by HSE06's shift. Tauc's line is fitted where α is 30,000 to 200,000 per cm, and no gap is given where it ends well below the cells' lowest transitions. The index is at 633 nm, from our DFT code's ε∞, with that spectrum's dispersion.", "check_against_measurements": {"summary": "Against measurements on dense films and bulk glasses of oxides and oxynitrides, this method's mean error, and its root-mean-square error in a change, were: density 1% low and 5% (45 cases); Young's modulus 18% low and 21% (29 cases); index 1% high and 3% (34 cases); dielectric constant κ 3% low and 37% (76 cases); Tauc gap 13% low and 23% (31 cases, and 1 with no value). Over amorphous materials of all sorts, they were 1% high and 2% for 50 bond lengths, and 1% high and 13% for 53 coordination numbers. No formation energy or thermal conductivity was compared. Those cases had ε∞ from VASP's finite field at one k-point, so the index and κ with our DFT code's ε∞ haven't been compared with measurements.", "properties": {"density": {"bar": "met", "least_change_taken_as_resolved": "12%"}, "Young's modulus": {"bar": "missed, with an error in a change of 21% (23% among films), against a bar of 11% and 64% for predicting no change", "least_change_taken_as_resolved": "26%"}, "refractive index": {"bar": "missed, with an error in a change of 4.1% among films, against a bar of 3.5% and 19% for predicting no change", "least_change_taken_as_resolved": "7%"}, "dielectric constant κ": {"bar": "missed, with an error in a change of 37% (45% among films), against a bar of 15% and 90% for predicting no change", "least_change_taken_as_resolved": "57%"}, "mean bond length": {"bar": "missed, with an error in a change of 2.7% among films, against a bar of 2% and 22% for predicting no change", "least_change_taken_as_resolved": "4%"}, "mean coordination number": {"bar": "missed, with an error in a change of 13% (15% among films), against a bar of 10% and 69% for predicting no change", "least_change_taken_as_resolved": "17%"}}}, "atoms_in_the_cell": {"In": 14, "O": 60, "Sn": 13, "Zn": 13}, "density_g_per_cm3": 6.455, "youngs_modulus_gpa": 106.909, "mean_coordination": 5.35, "mean_bond_length_angstrom": 2.085, "formation_energy_ev_per_atom": -1.707, "static_dielectric_constant": 13.891, "refractive_index": 2.152, "bulk_modulus_gpa": 102.821, "shear_modulus_gpa": 40.291, "electronic_dielectric_constant": 4.36, "hse06_gap_between_levels_at_gamma_ev": 2.104, "failures": [], "structure_from_the_learned_potential": {"cubic_cell_side_angstrom": 10.878, "positions_angstrom": {"In": [[10.116, 3.984, 7.155], [8.942, 6.681, 8.428], [1.824, 1.217, 6.906], [10.215, 3.946, 3.655], [7.856, 9.768, 8.421], [5.412, 10.566, 5.419], [7.342, 1.542, 0.34], [9.942, 1.381, 9.049], [8.86, 9.182, 5.046], [4.425, 1.279, 2.112], [4.686, 1.21, 8.956], [0.829, 1.464, 1.103], [4.905, 9.504, 10.382], [1.914, 5.068, 1.107]], "O": [[7.023, 9.32, 6.364], [4.119, 2.686, 3.921], [8.539, 0.122, 9.993], [7.04, 8.75, 0.312], [0.792, 3.545, 0.179], [5.791, 5.179, 9.877], [0.175, 4.626, 5.468], [1.738, 8.432, 8.968], [10.388, 2.178, 2.587], [10.043, 5.118, 1.732], [1.617, 7.23, 6.295], [3.606, 2.117, 10.763], [0.364, 10.145, 0.97], [4.165, 6.894, 7.763], [6.953, 7.615, 8.641], [9.672, 8.606, 8.878], [3.342, 10.512, 9.067], [3.648, 0.835, 5.803], [5.919, 4.005, 6.67], [8.244, 5.182, 7.168], [6.569, 6.761, 5.466], [5.867, 10.285, 8.703], [10.517, 9.944, 3.748], [9.043, 2.693, 10.616], [3.589, 6.735, 3.683], [4.012, 4.903, 1.594], [3.302, 4.386, 5.636], [8.579, 2.638, 7.867], [10.492, 5.201, 8.892], [8.538, 3.134, 5.134], [7.866, 8.405, 3.365], [1.806, 4.293, 3.092], [9.818, 7.799, 6.347], [7.062, 6.233, 1.815], [5.699, 0.111, 0.786], [0.58, 2.557, 7.974], [10.612, 7.205, 3.537], [5.283, 8.391, 2.648], [5.935, 2.725, 1.453], [8.403, 5.881, 10.303], [6.137, 2.557, 9.599], [6.15, 1.374, 6.46], [8.272, 0.093, 1.752], [3.232, 9.619, 0.792], [2.344, 1.099, 2.498], [0.953, 1.536, 5.055], [8.21, 0.27, 4.667], [4.286, 8.869, 6.077], [5.839, 4.875, 3.896], [4.632, 7.423, 0.024], [9.255, 0.102, 7.272], [3.007, 4.681, 10.051], [0.946, 0.953, 9.958], [8.703, 5.476, 4.073], [1.437, 10.027, 6.644], [1.755, 7.165, 1.352], [2.212, 9.067, 3.391], [9.729, 8.0, 1.17], [5.625, 0.065, 3.431], [3.426, 2.484, 7.829]], "Sn": [[4.497, 2.713, 6.025], [6.659, 6.787, 10.824], [4.831, 3.734, 0.09], [3.854, 4.713, 3.626], [6.726, 9.737, 2.185], [9.843, 4.483, 10.713], [0.376, 8.603, 7.56], [8.157, 1.487, 6.228], [8.897, 6.712, 2.474], [7.261, 4.821, 5.345], [3.491, 8.0, 1.93], [0.443, 8.622, 2.312], [5.816, 7.743, 6.955]], "Zn": [[3.118, 9.219, 7.673], [9.269, 9.694, 0.362], [3.931, 6.225, 9.515], [6.949, 3.865, 8.365], [1.776, 9.962, 10.314], [6.036, 6.828, 3.503], [2.033, 2.521, 3.864], [0.057, 6.501, 5.251], [2.931, 5.861, 6.68], [1.438, 10.775, 4.147], [2.81, 8.056, 4.946], [2.038, 2.931, 9.5], [9.428, 0.68, 3.224]]}}, "structure_relaxed_by_dft": {"cubic_cell_side_angstrom": 10.846, "positions_angstrom": {"In": [[10.091, 3.969, 7.127], [8.933, 6.672, 8.401], [1.817, 1.201, 6.906], [10.212, 3.936, 3.646], [7.834, 9.737, 8.398], [5.395, 10.535, 5.395], [7.327, 1.549, 0.346], [9.919, 1.372, 9.018], [8.843, 9.159, 5.033], [4.399, 1.272, 2.091], [4.673, 1.198, 8.925], [0.829, 1.46, 1.092], [4.888, 9.472, 10.348], [1.891, 5.064, 1.103]], "O": [[7.017, 9.287, 6.344], [4.094, 2.673, 3.908], [8.494, 0.138, 9.95], [7.03, 8.732, 0.293], [0.797, 3.525, 0.176], [5.775, 5.163, 9.833], [0.21, 4.609, 5.457], [1.723, 8.379, 8.972], [10.361, 2.184, 2.571], [10.039, 5.115, 1.716], [1.587, 7.222, 6.296], [3.582, 2.104, 10.748], [0.353, 10.132, 0.972], [4.125, 6.918, 7.747], [6.933, 7.583, 8.623], [9.646, 8.599, 8.893], [3.315, 10.484, 9.021], [3.628, 0.829, 5.782], [5.923, 3.973, 6.651], [8.23, 5.168, 7.155], [6.54, 6.733, 5.451], [5.837, 10.23, 8.65], [10.488, 9.915, 3.754], [9.026, 2.685, 10.589], [3.57, 6.716, 3.669], [3.99, 4.891, 1.585], [3.311, 4.396, 5.63], [8.559, 2.619, 7.854], [10.492, 5.198, 8.861], [8.541, 3.127, 5.128], [7.849, 8.379, 3.349], [1.789, 4.28, 3.084], [9.765, 7.772, 6.367], [7.048, 6.209, 1.799], [5.685, 0.119, 0.766], [0.584, 2.558, 7.951], [10.585, 7.196, 3.534], [5.277, 8.373, 2.633], [5.919, 2.73, 1.458], [8.381, 5.846, 10.26], [6.118, 2.543, 9.575], [6.13, 1.357, 6.456], [8.262, 0.097, 1.738], [3.227, 9.608, 0.796], [2.328, 1.085, 2.498], [0.926, 1.544, 5.066], [8.177, 0.273, 4.643], [4.277, 8.845, 6.041], [5.83, 4.842, 3.878], [4.615, 7.399, 0.034], [9.254, 0.085, 7.237], [2.993, 4.665, 10.011], [0.937, 0.936, 9.913], [8.698, 5.463, 4.067], [1.436, 9.991, 6.633], [1.743, 7.155, 1.344], [2.212, 9.046, 3.384], [9.709, 7.974, 1.151], [5.601, 0.069, 3.409], [3.422, 2.486, 7.811]], "Sn": [[4.479, 2.709, 6.008], [6.645, 6.77, 10.778], [4.81, 3.723, 0.085], [3.841, 4.7, 3.615], [6.718, 9.716, 2.171], [9.828, 4.472, 10.672], [0.371, 8.588, 7.558], [8.134, 1.48, 6.21], [8.881, 6.693, 2.462], [7.248, 4.805, 5.327], [3.479, 7.986, 1.931], [0.441, 8.61, 2.305], [5.799, 7.727, 6.936]], "Zn": [[3.125, 9.146, 7.665], [9.247, 9.662, 0.331], [3.9, 6.218, 9.487], [6.938, 3.878, 8.364], [1.763, 9.93, 10.284], [6.023, 6.807, 3.486], [2.015, 2.506, 3.86], [0.031, 6.482, 5.248], [2.872, 5.839, 6.69], [1.437, 10.749, 4.157], [2.795, 8.026, 4.94], [2.027, 2.929, 9.455], [9.41, 0.688, 3.212]]}}, "run_times": ["r²SCAN response to a field in our DFT code, 4 runs (98 to 100 atoms): 28 to 35 s each on one H100."]}